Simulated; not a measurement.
{"formula": "MgHg4S5", "space_group": "P3m1", "property": "piezoelectric response", "method": {"name": "r²SCAN+rVV10, from the Berry phases and stresses of strained cells, the Born charges and the vibrations at Γ, at 0 K, with the response to a field in r²SCAN", "program": "dft", "known_error": "In our tests of r²SCAN on three crystals like wurtzite, d₃₃ was 2 to 20% from the measured one, and a soft crystal's coefficients, or those whose electrons' and atoms' parts largely cancel, can be much further off."}, "notes": ["The coefficients are the independent ones of one domain, in Voigt's notation, with x along a and y in the plane of a and b. e is for a held strain, and d for a free crystal. Both change sign in the inverted crystal.", "The values leave out spin–orbit coupling.", "The remaining notes are on the crystal's structure and ground state.", "The ground state's two gaps alone don't show whether spin–orbit coupling has inverted the bands."], "caution": "Some of these results are doubtful; see the notes after them.", "structure": {"cell": {"a": 4.138, "c": 33.705}, "sites": [["Mg", "1a", 0, 0, 0], ["Mg", "1a", 0, 0, 0.1949], ["Hg", "1a", 0, 0, 0.3927], ["Hg", "1a", 0, 0, 0.596], ["Hg", "1a", 0, 0, 0.7995], ["Hg", "1b", "1/3", "2/3", 0.0954], ["Hg", "1b", "1/3", "2/3", 0.2905], ["Hg", "1b", "1/3", "2/3", 0.4943], ["Hg", "1b", "1/3", "2/3", 0.6977], ["Hg", "1b", "1/3", "2/3", 0.901], ["S", "1a", 0, 0, 0.1221], ["S", "1a", 0, 0, 0.3169], ["S", "1a", 0, 0, 0.5203], ["S", "1a", 0, 0, 0.7237], ["S", "1a", 0, 0, 0.9272], ["S", "1b", "1/3", "2/3", 0.0196], ["S", "1b", "1/3", "2/3", 0.2145], ["S", "1b", "1/3", "2/3", 0.4185], ["S", "1b", "1/3", "2/3", 0.622], ["S", "1b", "1/3", "2/3", 0.8254]], "relaxed_in": "r²SCAN+rVV10", "starting_structure": "a calculated one from the Alexandria database"}, "values": {"largest_longitudinal_e_C_per_m2": null, "largest_longitudinal_d_pC_per_N": null, "largest_shear_d_pC_per_N": null, "size_of_hydrostatic_d_pC_per_N": null, "largest_longitudinal_g_mV_m_per_N": null, "largest_thickness_coupling_k2_percent": null, "largest_shear_thickness_coupling_k2_percent": null, "largest_clamped_film_e31f_C_per_m2": null, "largest_harvesting_figure_GPa": null, "e_C_per_m2": null, "d_pC_per_N": null}, "ground_state": {"method": "r²SCAN+rVV10", "program": "dft", "energy_above_hull_meV_per_atom": 52, "magnetic_order": "none"}, "notes_on_the_results": {"notes": ["The numbers that follow are only as calculated, and are too unsure to count as results. In r²SCAN+rVV10 the least direct gap is only 0.18 eV, under our limit of 0.3 eV, below which the response to a field may not be converged.", "Piezoelectric stress coefficients, with x along a and y in the plane of a and b: e₁₅ = 0.32, e₂₂ = −0.05, e₃₁ = 0.41 and e₃₃ = −0.69 C/m². Strain coefficients, for a free crystal, as calculated but too unsure to count: d₁₅ = 26.8, d₂₂ = −1.8, d₃₁ = 8.7 and d₃₃ = −16.2 pC/N.", "Elastic constants, with the atoms free and no field: C₁₁ = 80.8, C₁₂ = 54.3, C₁₃ = 47.2, C₃₃ = 93.3, C₄₄ = 11.9 and C₁₄ = 0.0 GPa.", "The longitudinal e is largest in size along c, at −0.69 C/m². Of that, +0.82 comes from the electrons with the atoms held, and −1.51 from the atoms' shifts, to which the vibration at 204 cm⁻¹ (75% S, 14% Mg and 10% Hg, by kinetic energy) gives −0.87.", "A plate's most nearly longitudinal thickness vibration has a coupling k² of up to 3.8%, with the plate's normal along c. Along it, the static permittivity with the cell held is 14.5, and the stiffness against stretching is 93 GPa. A shear thickness vibration's k² is up to 8.9%, with the normal along (x, y, z) = (0.00, −0.52, 0.86). Its motion is along (x, y, z) = (0.00, 0.91, 0.42), with an e of 0.48 C/m² in size and a stiffness at zero field of 17.6 GPa. The static permittivity along that normal is 15.3.", "In a film that its substrate holds in the plane, the transverse coefficient e₃₁,f, which is the charge on its faces for a stretch in the plane, is up to 0.76 C/m² in size, with the film's normal along c. With that normal, e₃₁,f is +0.76 C/m² for any stretch in the plane. Of the +0.76, −0.82 comes from the electrons with the atoms held, and +1.58 from the atoms' shifts, to which the vibration at 204 cm⁻¹ (75% S, 14% Mg and 10% Hg, by kinetic energy) gives +0.87. The harvesting figure e₃₁,f²/ε is up to 4.4 GPa, with the normal along c, where the film's relative permittivity is 15.1.", "In size, the largest longitudinal d is 16.2 pC/N, along c. The largest voltage coefficient g of a plate with electrodes on its faces, which is d over the free crystal's permittivity, both along its normal, is 111 mV m/N, along c. The largest shear coefficient of any cut is 27.0 pC/N in size, with the field along a, and the shear in a plane that contains the field. The hydrostatic coefficient, which is the polarisation that an equal pressure on all sides gives, is 1.2 pC/N in size. For a field along the polar axis, in whichever sense gives the larger result, the least of the three principal strain coefficients is −8.7 pC/N.", "A run warned that its k-mesh is coarse for the Berry phase, since the states at two neighbouring points overlap by only 0.76. So e and the figures that follow from it may be off, by an amount that we haven't tested.", "The remaining notes are on the crystal's structure and ground state.", "In r²SCAN+rVV10, a gap as narrow as this crystal's is often half the real one, or less."]}, "run_times": {"this_property": ["r²SCAN+rVV10 finite-difference Γ-point phonons with their ground state (20 atoms, 144 k-points): 9.6 min on 16 vCPUs (AMD EPYC).", "r²SCAN DFPT permittivity and Born charges with their ground state (20 atoms, 144 k-points, 576-point k-mesh for the density and further k-points of its own for the field's response): 2.8 min on 16 vCPUs (AMD EPYC).", "r²SCAN+rVV10 single point with Berry-phase polarisation, 5 runs (20 atoms, 242 k-points): 27 to 45 s each on 16 vCPUs (AMD EPYC), summing to 3.4 min.", "Together these used 4.2 vCPU-hours."]}}